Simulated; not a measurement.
{"formula": "Cs2Au2SeS", "space_group": "Amm2", "property": "band gap", "method": {"name": "HSE06, without phonons or spin–orbit coupling, but for the values that name the coupling", "program": "dft", "known_error": "In our tests on 150 semiconductors to which it gave 1 to 4 eV, HSE06 missed the measured gap by 0.3 eV on average, and was up to about 1 eV too narrow in ionic ones."}, "notes": ["HSE06's band edges were sought on its k-mesh, at points where the ground state's bands lie at or near their edges, and where its own levels pointed to a narrower gap. So a place that symmetry doesn't fix is usually taken from those bands, and is only rough.", "The change that spin–orbit coupling makes to the gap is from HSE06 made self-consistent with it.", "In our tests on 16 gaps under 4 eV, HSE06 with the coupling was 0.2 eV narrower than measured on average, and it can be 1 eV narrower in an ionic crystal.", "Coordinates of k are in the reciprocal axes of the conventional cell."], "structure": {"cell": {"a": 6.732, "b": 7.015, "c": 8.53}, "sites": [["Cs", "2a", 0, 0, 0], ["Cs", "2b", 0.5, 0, 0.2503], ["Au", "4c", 0.257, 0, 0.6315], ["Se", "2a", 0, 0, 0.4307], ["S", "2b", 0.5, 0, 0.8241]], "relaxed_in": "r²SCAN+rVV10", "starting_structure": "a calculated one from the Open Quantum Materials Database"}, "values": {"band_gap_eV": 2.66, "gap_type": "indirect", "valence_top_at": "zone-boundary point k = (0, 0, 1)", "conduction_bottom_at": "near k = (0, 0, 0.11)", "least_direct_gap_eV": 2.93, "least_direct_gap_at": "near k = (0, 0, 0.11)", "band_gap_with_spin_orbit_eV": 2.54, "least_direct_gap_with_spin_orbit_eV": 2.8}, "ground_state": {"method": "r²SCAN+rVV10", "program": "dft", "energy_above_hull_meV_per_atom": 1, "band_gap_eV": 2.09, "band_gap_with_spin_orbit_eV": 1.96, "magnetic_order": "none"}, "run_times": {"this_property": ["HSE06 single point with band energies, 2 runs (6 atoms, bands at 3 k-points): 11 s (3×3×3 k-mesh) and 17 s (48 k-points) on 16 vCPUs (AMD EPYC).", "HSE06+SOC single point with band energies (6 atoms, 3×3×3 k-mesh, bands at 3 k-points): 69 s on 16 vCPUs (AMD EPYC).", "Together these used 26 vCPU-minutes."]}}